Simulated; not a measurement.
{"formula": "CmSi2", "space_group": "I4_1/amd", "property": "magnetic moments under pressure", "method": {"name": "r²SCAN, from cells of slightly less and more volume with the shape and atoms relaxed, at 0 K", "program": "dft", "known_error": "In our tests of r²SCAN on three strongly magnetic metals, the net moment's fall with pressure was within 12% of the measured one in two of them, but three times too small in YFe₂, and in 29 crystals whose d ln m/d ln V was 1 or more, another meta-GGA found no magnetic order in half, and typically differed by a factor of two in the rest."}, "notes": ["The values leave out spin–orbit coupling.", "The remaining notes are on the crystal's structure and ground state.", "A real form can lie above another if it is made at high pressure or temperature. DFT can also misrank two forms, as r²SCAN puts rutile above anatase, and hcp Co above bcc.", "Nearly all the compounds of Cm from which the hull is built are copies of like elements' compounds, so a missing competing phase is likelier than usual.", "r²SCAN can choose the wrong magnetic order in a metal."], "caution": "The crystal's structure or ground state is in some doubt; see the notes after the results.", "values": {"log_moment_slope_with_log_volume": 0.1, "hydrostatic_bulk_modulus_GPa": 86.2}, "structure": {"origin_choice": 2, "cell": {"a": 4.06, "c": 14.115}, "sites": [["Cm", "4a", 0, 0.75, 0.125], ["Si", "8e", 0, 0.25, 0.2917]], "relaxed_in": "r²SCAN", "starting_structure": "a measured one from the Crystallography Open Database"}, "ground_state": {"method": "r²SCAN", "program": "dft", "energy_above_hull_meV_per_atom": 16, "magnetic_order": "antiferromagnetic"}, "notes_on_the_results": {"notes": ["With 2% less and more volume (steps of 0.02 in ln V), and the shape and atoms relaxed, in the same magnetic order, the pressure changes by +1.80 and −1.64 GPa, which is a bulk modulus of 86.2 GPa. Each 1% of volume changes a by 0.41% and c by 0.18%.", "The integral of the spin density's size, which is 2.43 μB per atom, changes by −0.21% when squeezed and by +0.19% when stretched, so d ln m/d ln V is 0.10.", "The remaining notes are on the crystal's structure and ground state.", "Its volume ends 8% larger than in the measured structure from which it began, which is beyond the usual error.", "Another structure of this formula, one built by analogy with a form of GdSi₂, in space group P6/mmm, lies 16 meV per atom below the crystal.", "In its magnetic order, a distortion strains the crystal by up to 1.4% and shifts atoms by up to 0.03 Å, which is averaged out in the structure that is given."]}, "run_times": {"this_property": ["r²SCAN relaxation in a fixed cell, 9 runs (12 atoms, 432 k-points, spin-polarised): from 79 s (3 steps) to 2.4 min (4 steps) on 16 vCPUs (AMD EPYC), summing to 15 min."]}}